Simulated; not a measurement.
{"title": "On fluorinated bixbyite In₂O₃(111), with 3.4 F per nm², one In atom takes 2 OH in exchange for the surface's halide", "sort": "ligand exchange", "process": "A model of a step in thermal atomic layer etching. Materials and reagents are varied systematically, so this pair needn't be a known or workable etch.", "surface": "fluorinated bixbyite In₂O₃(111), with 3.4 F per nm². The reacting atom is one of the top In atoms, chosen for its bonds to F. It starts with 3 O and 3 F as neighbours, of which no F is terminal.", "notation": "Each energy is that of its equation's right side less the left, so it's negative where energy is released. What isn't in square brackets is a gas.", "series": [{"series": "On fluorides and fluorinated surfaces, a metal atom takes 2 OH in exchange for the surface's halide", "what_changes": "the surface", "here": "fluorinated bixbyite In₂O₃(111), with 3.4 F per nm²"}, {"series": "On fluorinated bixbyite In₂O₃(111), with 3.4 F per nm², one In atom takes 2 of an anionic ligand in exchange for the surface's halide", "what_changes": "the ligand", "here": "OH"}, {"series": "On fluorinated bixbyite In₂O₃(111), with 3.4 F per nm², one In atom takes one OH after another", "what_changes": "their number", "here": 2}], "method": {"slab": "The slab was cut from the bulk crystal, with 3 trilayers, of which the lowest is held. Some of the top layer's O were each exchanged for two F, at places that were sought with the learned potential PET-MAD and ranked in r²SCAN+rVV10. Its back has the same ending, which is held too. For this record DFT relaxed all but the 43 held atoms of the slab's 126 (In₄₈O₆₆F₁₂), in a periodic cell of 14.32 by 14.32 Å at 120° (1.78 nm²) that is 27.5 Å high.", "dft": "Plane-wave PAW DFT in our DFT code, with a cutoff of 570 eV (around which the plane waves fade out), a 2×2 mesh of k-points shifted from Γ by 0.5 and 0.5 of a step, Gaussian smearing of 0.02 eV and a dipole correction. Each gas is one molecule in a box, at the same cutoff. Structures were converged on r²SCAN+rVV10's own forces, to 0.03 eV/Å unless a doubt says otherwise, by our optimiser, in which a learned potential only chooses the next point. Each energy is then a single point with a search for lower electronic states, magnetic ones included. The values in HSE06-D3(BJ), rev-vdW-DF2, RPBE and ωB97M-V are such single points on r²SCAN+rVV10's structures, and not those methods' own minima or saddles. RPBE has no dispersion term, so can put a state that dispersion binds, as it does a large adsorbed molecule, far too high.", "search": "Each changed surface was searched with the potential PET-MAD-S 1.6, learned from r²SCAN without spin, with D3(BJ) added, in 144 to 576 relaxations from random starts, short hot dynamics, ligands placed anew and hops of anions. Only forms in which every ligand is whole and bonded to the reacting atom, and no other metal atom has moved by over 1.6 Å, were counted. Those counts include a deeper search, from new starts and with more moves of anions, for the surface with 2 OH on its In atom and 2 F fewer and the surface without its In atom and 3 F. The vacancy was also searched without the limit on moves, which gained 0.1 eV at most. Molecules' shapes and spins were searched with the learned potential OrbMol-v2. DFT relaxed the lowest one or few of each, and its own lowest is given. A lower form may exist."}, "known_errors": ["This sort missed our check against the temperatures at which chlorosilanes and TiCl₄ begin to etch fluoride powders, which tests only an order. Over 17 cases, the energy of an atom's whole removal from one flat face in r²SCAN+rVV10 put 28 of 38 like pairs (74%) in the measured order, where the mark was 75% and chance gives 50%. Those cases rest on seven slabs, and no other ligand or sort of surface was tested.", "A search with twice the effort and another seed led DFT to a form of one of the changed surfaces over 0.1 eV lower in 11 of 46 repeated cases (by up to 1.33 eV). Those repeats were made without any deeper search. On halides, slabs with 1.5 to 2.1 times the atoms changed 12 cases' energies by 0.076 eV on average (2.1% of their mean size), and by at most 0.22. VASP, on the same structures and where it found the same total moments, changed 26 cases' energies by 0.035 eV on average (1.3% of their mean size), and by at most 0.18. A finer k-mesh changed 24 cases' energies by 0.007 eV on average (0.2% of their mean size), and by at most 0.08.", "With two or more ligands on the atom, one search alone can miss a far lower form. ", "Molecules and crystals passed our check of the changes between like cases, against measured or tabulated enthalpies, which include the vibrations that these energies lack. r²SCAN+rVV10's mean errors, with their shares of the enthalpies' mean size, were 0.17 eV (5%) for 19 sublimations of halides, 0.10 eV (9%) for 13 gaseous dimers and adducts, 0.31 eV (33%) for 9 gas reactions that each exchange two to four F for Cl (half of it from InF₃ alone) and 0.33 eV (35%) for 4 reactions that form gaseous acetylacetonates. In the first two groups its values mostly lie above the enthalpies. On r²SCAN+rVV10's structures the four shares were 4, 8, 50 and 52% in HSE06-D3(BJ); 11, 10, 39 and 46% in rev-vdW-DF2; 43, 42, 41 and 53% in RPBE; 4, 5, 35 and 24% in ωB97M-V.", "Energies are electronic ones, extrapolated to no smearing, with no zero-point, thermal or entropy terms and no spin–orbit coupling. They hold for this slab and coverage, and the slab's size wasn't varied for this case.", "These are differences between minima. No barrier was calculated, nor any decomposition of the ligands, and each gas is the one written molecule, though some would condense or form larger ones."], "values": [{"quantity": "energy to take up the last ligand from its acid", "definition": "[the surface with 1 OH on its In atom and 1 F fewer] + H₂O → [the surface with 2 OH on its In atom and 2 F fewer] + HF", "eV": {"r²SCAN+rVV10": 0.21, "HSE06-D3(BJ)": 0.16, "rev-vdW-DF2": 0.17, "RPBE": 0.28, "ωB97M-V": 0.18}, "agreement": "The 4 methods with dispersion agree on the sign, and span 0.05 eV, or 24% of r²SCAN+rVV10's value. RPBE, without dispersion, has the same sign as r²SCAN+rVV10."}, {"quantity": "energy for the atom to leave with its ligands", "definition": "[the surface with 2 OH on its In atom and 2 F fewer] → [the surface without its In atom and 3 F] + InF(OH)₂", "eV": {"r²SCAN+rVV10": 6.81, "HSE06-D3(BJ)": 6.38, "rev-vdW-DF2": 5.71, "RPBE": 3.9, "ωB97M-V": 6.88}, "agreement": "The 4 methods with dispersion agree on the sign, and span 1.17 eV, or 17% of r²SCAN+rVV10's value. RPBE, without dispersion, has the same sign as r²SCAN+rVV10."}, {"quantity": "energy for the atom to leave as its plain halide", "definition": "[the starting surface] → [the surface without its In atom and 3 F] + InF₃", "eV": {"r²SCAN+rVV10": 6.65, "HSE06-D3(BJ)": 6.17, "rev-vdW-DF2": 5.54, "RPBE": 3.88, "ωB97M-V": 6.68}, "agreement": "The 4 methods with dispersion agree on the sign, and span 1.14 eV, or 17% of r²SCAN+rVV10's value. RPBE, without dispersion, has the same sign as r²SCAN+rVV10."}, {"quantity": "energy of the whole removal from this site", "definition": "[the starting surface] + 2 H₂O → [the surface without its In atom and 3 F] + InF(OH)₂ + 2 HF", "eV": {"r²SCAN+rVV10": 7.16, "HSE06-D3(BJ)": 6.63, "rev-vdW-DF2": 5.98, "RPBE": 4.4, "ωB97M-V": 7.18}, "agreement": "The 4 methods with dispersion agree on the sign, and span 1.20 eV, or 17% of r²SCAN+rVV10's value. RPBE, without dispersion, has the same sign as r²SCAN+rVV10."}], "states": {"about": "All of these are r²SCAN+rVV10's, unless a key names another method. An atom's number is its place in the cell, and a bonded neighbour is any atom within about 1.3 times the sum of the covalent radii. A slab's gap and edges are those of the whole thin slab at its k-points, surface states and underside included, so they aren't the material's own. Those points omit Γ, so they can overstate even the slab's gap, and serve only to compare states. Where a molecule has no bound empty level, its LUMO is a state of its box. The dipole is the whole cell's, and is positive where its positive end is on top. Numbers differ from state to state. Positions are those of the reacting atom, its ligands and their bonded neighbours, or of the atoms around a vacancy, with the vacuum along +z.", "each": [{"state": "the starting surface", "formula": "In₄₈O₆₆F₁₂", "bonded_neighbours_Å": {"In102": "O85 2.11, O86 2.11, O84 2.11, F122 2.22, F123 2.22, F121 2.22"}, "bonds_that_tie_it_to_the_surface_Å": {"In102": [2.11, 2.11, 2.11, 2.22, 2.22, 2.22]}, "bader_charges_e": {"In102": 2.03}, "gap_eV": {"r²SCAN+rVV10": 1.99, "HSE06-D3(BJ)": 2.96}, "band_edges_from_the_vacuum_eV": {"r²SCAN+rVV10": {"highest_filled": -7.25, "lowest_empty": -5.26}, "HSE06-D3(BJ)": {"highest_filled": -7.94, "lowest_empty": -4.98}}, "dipole_e_Å": 0.04, "positions_Å": "O84 15.99 0.97 12.30; O85 14.33 -1.93 12.30; O86 12.65 0.96 12.30; In102 14.32 0.00 13.16; F121 14.38 1.89 14.32; F122 12.66 -0.89 14.32; F123 15.92 -0.99 14.32"}, {"state": "the surface with 1 OH on its In atom and 1 F fewer", "formula": "In₄₈HO₆₇F₁₁", "other_starts_relaxed_by_dft_lie_higher_by_eV": [0.1, 0.49], "bonded_neighbours_Å": {"In102": "O85 2.11, O84 2.11, O86 2.12, O126 2.25, F121 2.23, F122 2.23"}, "bonds_that_tie_it_to_the_surface_Å": {"In102": [2.11, 2.11, 2.12, 2.23, 2.23]}, "ligands'_bonds_to_metal_atoms_Å": ["OH: O126–In100 2.43, O126–In102 2.25, O126–In109 2.30"], "rise_from_its_starting_place_Å": 0.01, "bader_charges_e": {"In102": 2.01, "O126": -1.25, "sum over the ligands": -0.66}, "gap_eV": {"r²SCAN+rVV10": 2.0, "HSE06-D3(BJ)": 2.96}, "dipole_e_Å": 0.29}, {"state": "the surface with 2 OH on its In atom and 2 F fewer", "formula": "In₄₈H₂O₆₈F₁₀", "other_starts_relaxed_by_dft_lie_higher_by_eV": [0.1, 0.48, 0.48], "bonded_neighbours_Å": {"In102": "O86 2.12, O84 2.12, O85 2.12, O127 2.26, O125 2.27, F121 2.23"}, "bonds_that_tie_it_to_the_surface_Å": {"In102": [2.12, 2.12, 2.12, 2.23]}, "ligands'_bonds_to_metal_atoms_Å": ["OH: O125–In100 2.43, O125–In102 2.27, O125–In109 2.29", "OH: O127–In101 2.42, O127–In102 2.26, O127–In111 2.30"], "rise_from_its_starting_place_Å": 0.03, "bader_charges_e": {"In102": 1.99, "O125": -1.25, "O127": -1.25, "sum over the ligands": -1.34}, "gap_eV": {"r²SCAN+rVV10": 2.0, "HSE06-D3(BJ)": 2.96}, "band_edges_from_the_vacuum_eV": {"r²SCAN+rVV10": {"highest_filled": -6.76, "lowest_empty": -4.76}, "HSE06-D3(BJ)": {"highest_filled": -7.43, "lowest_empty": -4.48}}, "dipole_e_Å": 0.53, "positions_Å": "O84 15.98 0.96 12.30; O85 14.34 -1.92 12.29; O86 12.65 0.94 12.29; In100 12.63 3.05 13.11; In101 12.52 -2.99 13.11; In102 14.32 0.00 13.19; In109 16.22 2.92 13.45; In111 10.84 0.18 13.45; F121 15.93 -1.01 14.36; O125 14.37 1.93 14.38; H126 14.28 1.91 15.34; O127 12.63 -0.93 14.38; H128 12.71 -1.04 15.34"}, {"state": "H₂O", "formula": "H₂O", "bonded_neighbours_Å": {"H1": "O2 0.96"}, "bader_charges_e": {"H1": 0.57, "O2": -1.14}}, {"state": "HF", "formula": "HF", "bonded_neighbours_Å": {"H1": "F2 0.92"}, "bader_charges_e": {"H1": 0.72, "F2": -0.72}}, {"state": "the surface without its In atom and 3 F", "formula": "In₄₇O₆₆F₉", "other_starts_relaxed_by_dft_lie_higher_by_eV": [0.38, 0.4, 0.47], "bonded_neighbours_Å": {"O86": "In110 2.06, In61 2.08, In100 2.13", "O85": "In109 2.06, In59 2.08, In101 2.13", "O84": "In108 2.06, In60 2.08, In99 2.13", "F120": "In110 2.12, In101 2.21", "F121": "In109 2.12, In99 2.21", "In110": "O86 2.06, O92 2.15, O89 2.15, O117 2.16, F120 2.12", "In109": "O85 2.06, O91 2.15, O88 2.15, O119 2.16, F121 2.12", "In108": "O84 2.06, O90 2.15, O87 2.15, O118 2.16, F122 2.12"}, "gap_eV": {"r²SCAN+rVV10": 1.71, "HSE06-D3(BJ)": 2.71}, "dipole_e_Å": 0.43, "positions_Å": "O84 16.06 0.93 12.23; O85 14.26 -1.97 12.23; O86 12.65 1.04 12.23; In108 16.14 2.71 13.27; In109 15.75 -2.93 13.27; In110 11.07 0.22 13.27; F120 12.13 -1.15 14.48; F121 16.41 -1.32 14.48"}, {"state": "InF(OH)₂", "formula": "InH₂O₂F", "other_starts_relaxed_by_dft_lie_higher_by_eV": [0.08], "bonded_neighbours_Å": {"In1": "F2 1.96, O5 1.96, O3 1.96"}, "bader_charges_e": {"In1": 1.88, "F2": -0.73, "O3": -1.14, "O5": -1.14}, "homo_lumo_gap_eV": {"r²SCAN+rVV10": 4.73, "HSE06-D3(BJ)": 5.92}, "positions_Å": "In1 8.02 7.47 8.47; F2 8.33 9.39 8.20; O3 6.87 6.58 7.15; H4 6.57 7.22 6.49; O5 8.90 6.67 10.03; H6 9.41 7.34 10.51"}, {"state": "InF₃", "formula": "InF₃", "bonded_neighbours_Å": {"In1": "F4 1.92, F3 1.92, F2 1.92"}, "bader_charges_e": {"In1": 2.05, "F4": -0.68}}]}, "run_times": ["r²SCAN+rVV10 relaxation in our DFT code, with the learned potential PET-MAD choosing the steps, 16 runs (122 to 128 atoms): 87 to 266 s each on 16 vCPUs (AMD EPYC, Intel Xeon).", "r²SCAN+rVV10 single point in our DFT code, with a search for lower electronic states, 16 runs (122 to 128 atoms): 194 to 815 s each on 16 vCPUs (AMD EPYC, AMD EPYC 9755, Intel Xeon, Intel Xeon 6975P-C).", "search for low forms with the learned potential PET-MAD and D3(BJ), 7 runs (122 to 128 atoms): 1,279 to 4,745 s each on 16 vCPUs (AMD EPYC, Intel Xeon).", "search for low forms with the learned potential PET-MAD and D3(BJ) (126 atoms): 1,986 s on 32 vCPUs (AMD EPYC).", "rev-vdW-DF2 single point in our DFT code, with a search for lower electronic states, 5 runs (122 to 128 atoms): 163 to 253 s each on 16 vCPUs (AMD EPYC, Intel Xeon 6975P-C).", "RPBE single point in our DFT code, with a search for lower electronic states, 5 runs (122 to 128 atoms): 143 to 379 s each on 16 vCPUs (AMD EPYC, AMD EPYC 9755, Intel Xeon).", "HSE06-D3(BJ) single point in our DFT code, with a search for lower electronic states, 2 runs (122 to 126 atoms): 30 to 31 s each on one H200.", "ωB97M-V single point in our DFT code, with a search for lower electronic states, 2 runs (122 to 126 atoms): 99 to 112 s each on one H200.", "HSE06-D3(BJ) single point in our DFT code, with a search for lower electronic states, 3 runs (122 to 128 atoms): 34 to 37 s each on one H100.", "ωB97M-V single point in our DFT code, with a search for lower electronic states, 3 runs (122 to 128 atoms): 112 to 114 s each on one H100.", "search for a molecule's low forms with the learned potential OrbMol-v2, 4 runs (2 to 6 atoms): 8 to 20 s each on 8 vCPUs (AMD EPYC).", "r²SCAN+rVV10 relaxation of a molecule in our DFT code, with the learned potential OrbMol-v2 choosing the steps, 5 runs (2 to 6 atoms): 12 to 28 s each on 16 vCPUs (AMD EPYC).", "r²SCAN+rVV10 single point of a molecule in our DFT code, with a search for lower electronic states, 5 runs (2 to 6 atoms): 32 to 62 s each on 8 vCPUs (AMD EPYC, AMD EPYC 9755).", "rev-vdW-DF2 single point of a molecule in our DFT code, with a search for lower electronic states, 4 runs (2 to 6 atoms): 18 to 47 s each on 8 vCPUs (AMD EPYC, AMD EPYC 9755).", "RPBE single point of a molecule in our DFT code, with a search for lower electronic states, 4 runs (2 to 6 atoms): 9 to 20 s each on 8 vCPUs (AMD EPYC, AMD EPYC 9755).", "HSE06-D3(BJ) single point of a molecule in our DFT code, with a search for lower electronic states, 4 runs (2 to 6 atoms): 19 to 55 s each on 8 vCPUs (AMD EPYC, AMD EPYC 9755).", "ωB97M-V single point of a molecule in our DFT code, with a search for lower electronic states, 3 runs (2 to 4 atoms): 58 to 66 s each on 8 vCPUs (AMD EPYC).", "a run of our DFT code that needed more memory (6 atoms): 77 s on 8 vCPUs (AMD EPYC 9755).", "ωB97M-V single point of a molecule in our DFT code, with a search for lower electronic states (6 atoms): 149 s on 16 vCPUs (AMD EPYC 9755)."]}